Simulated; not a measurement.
{"formula": "TlV2S4", "space_group": "Imm2", "property": "effective masses", "method": {"name": "r²SCAN without spin–orbit coupling or phonons, as the bare bands' conductivity masses, averaged over each edge's carriers at 300 K", "program": "The DFT code and BoltzTraP2 26.3.1", "known_error": "We have no test on magnets, whose masses depend strongly on the functional."}, "notes": ["A carrier's mass is the harmonic mean over directions.", "The distance to the next band is the least at one k-point, among the states within 0.1 eV of the edge.", "The masses are averaged over magnetic domains.", "The moments are held in their order, which a real crystal may have lost at 300 K. Another order, even of nearly the same energy, can halve or double a heavy mass.", "The remaining notes are on the crystal's structure and ground state.", "The ground state's two gaps alone don't show whether spin–orbit coupling has inverted the bands.", "r²SCAN can choose the wrong magnetic order, or give one to a crystal that really has none."], "caution": "Some of these results are doubtful; see the notes after them.", "values": {"electron_mass_mₑ": 2.5, "electron_masses_by_direction_mₑ": {"along a": 1.8, "along c": 2.3, "along b": 4.9}, "electron_density_of_states_mass_mₑ": 3.4, "effective_density_of_conduction_states_at_300_K_per_cm3": 1.6e+20, "distance_to_the_next_conduction_band_of_its_spin_eV": 0.09, "hole_mass_mₑ": 2.9, "hole_masses_by_direction_mₑ": {"along c": 2.4, "along b": 2.5, "along a": 4.3}, "hole_density_of_states_mass_mₑ": 3.3, "effective_density_of_valence_states_at_300_K_per_cm3": 1.5e+20, "distance_to_the_next_valence_band_of_its_spin_eV": 0.41}, "structure": {"cell": {"a": 3.266, "b": 16.091, "c": 5.594}, "sites": [["Tl", "2a", 0, 0, 0], ["V", "4d", 0, 0.25, 0.0113], ["S", "4d", 0, 0.1595, 0.677], ["S", "4d", 0, 0.3401, 0.679]], "relaxed_in": "r²SCAN", "starting_structure": "a calculated one, made by putting other elements into a structure from the Materials Project or the Crystallography Open Database and relaxing it with the learned potential PET-OMat"}, "ground_state": {"method": "r²SCAN", "program": "dft", "energy_above_hull_meV_per_atom": 31, "magnetic_order": "antiferromagnetic"}, "notes_on_the_results": {"notes": ["Spin–orbit coupling, which is left out, takes much of r²SCAN's gap, so the real masses may be far from these, and even several times lighter.", "The gap of these bands, 0.14 eV, is well under HSE06's, 0.79, but HSE06 can overstate the gaps of such compounds, so either may be the nearer.", "The real crystal may be a metal, without these band edges.", "The magnetic cell is twice as large as the crystal's primitive cell. That folds the bands, so the next band can be the same one, brought from another wavevector.", "The remaining notes are on the crystal's structure and ground state.", "In its magnetic order, a distortion strains the crystal by up to 0.2% and shifts atoms by up to 0.02 Å, which is averaged out in the structure that is given.", "Calculated moments can open a gap as narrow as this crystal's in one that is really a metal, as r²SCAN's do in TaSe₂, though a real gap may also be wider."]}, "run_times": {"this_property": ["r²SCAN single point with band energies, 6 runs (14 atoms, 480 k-points, spin-polarised): from 43 s (bands at 1 k-point) to 2.5 min (bands at 320 k-points) on 16 vCPUs, summing to 7.5 min.", "BoltzTraP2, band interpolation and Boltzmann transport (14 atoms, 10 bands, 572 irreducible k-points): 8 s on 4 vCPUs (AMD EPYC).", "Together these used 2.0 vCPU-hours."]}}